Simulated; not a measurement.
{"formula": "Dy3Ni19B10", "space_group": "C2/m", "property": "relaxed structure and formation energy", "method": {"name": "r²SCAN", "program": "our DFT code", "known_error": "On compounds of trivalent lanthanides with 4f in the core in our tests, it missed measured volumes by 1.5% and five formation enthalpies by 0.1 eV per atom on average. Its competing phases and elements may have used any of our builds. Put on one zero, their energies agreed within 0.13 meV per atom in nine of ten, but about one magnetic run in fifty ended in another state."}, "notes": ["A learned potential took the relaxation's first steps, and DFT finished it. No distortion of lower symmetry was looked for, except any that an order of spins or orbitals brings, so the crystal may be unstable against one.", "The hull is built from a list of measured and predicted phases of these elements, in the same method. Most of those were relaxed by a learned potential and then loosely by DFT, which in a few left the potential's cell as it was.", "The states at the Fermi level are averaged over about 0.1 eV.", "A label such as Dy1 counts that element's sites, in the structure's order.", "Our list of phases has no other structure of this formula, so none was compared.", "Dy is calculated as trivalent, with its 4f electrons held in the core, so their moment and levels are left out. Its PAW file is pslibrary's, regenerated with an added f projector that was set by agreement with VASP.", "Holding 4f in the core leaves false steps in formation energy from one lanthanide to the next. The energy above the hull mostly cancels these steps. A frozen 4f shell overstates the lanthanides' contraction."], "structure": {"cell": {"a": 13.05, "b": 8.656, "c": 5.723, "beta": 91.45}, "sites": [["Dy", "2a", 0, 0, 0], ["Dy", "4i", 0.3741, 0, 0.6122], ["Ni", "2c", 0, 0, 0.5], ["Ni", "4i", 0.1624, 0, 0.7023], ["Ni", "4i", 0.1834, 0, 0.2702], ["Ni", "4i", 0.3781, 0, 0.1252], ["Ni", "8j", 0.0298, 0.2584, 0.6988], ["Ni", "8j", 0.1278, 0.2498, 0.074], ["Ni", "8j", 0.2184, 0.2636, 0.6984], ["B", "4g", 0, 0.3826, 0], ["B", "8j", 0.118, 0.182, 0.4302], ["B", "8j", 0.2457, 0.104, 0.9742]], "relaxed_in": "r²SCAN", "before_relaxation": {"source": "a calculated one from the Materials Project", "space_group": "C2/m", "cell": {"a": 13.105, "b": 8.697, "c": 5.756, "beta": 91.32}, "sites": [["Dy", "2a", 0, 0, 0], ["Dy", "4i", 0.3746, 0, 0.6144], ["Ni", "2c", 0, 0, 0.5], ["Ni", "4i", 0.1629, 0, 0.7032], ["Ni", "4i", 0.1821, 0, 0.2712], ["Ni", "4i", 0.3779, 0, 0.127], ["Ni", "8j", 0.0298, 0.2591, 0.6988], ["Ni", "8j", 0.1275, 0.2497, 0.0738], ["Ni", "8j", 0.2187, 0.2639, 0.6979], ["B", "4g", 0, 0.3836, 0], ["B", "8j", 0.1179, 0.1827, 0.4308], ["B", "8j", 0.246, 0.1031, 0.9744]]}}, "values": {"formation_energy_eV_per_atom": -0.445, "energy_above_hull_meV_per_atom": 7, "band_gap_eV": 0.0, "states_at_fermi_level_per_eV_per_atom": 0.52, "unenhanced_sommerfeld_coefficient_mJ_per_K2_per_mol_of_atoms": 1.21, "density_g_per_cm3": 8.79, "volume_Å3_per_atom": 10.1, "magnetic_order_without_4f_moments": "none", "dimensions_of_bonding": 3, "is_polar": false, "nearest_neighbours_Å": {"B–B": 1.8, "Ni–B": 2.02, "Dy–Ni": 2.75, "Dy–B": 2.77}, "neighbours": {"Dy1": "14 Ni at 2.75 to 2.86 Å", "Dy2": "6 B (2 at 2.77, 2 at 2.84 and 2 at 2.91 Å), 14 Ni at 2.79 to 3.13 Å and 1 Dy at 3.56 Å [1 more Ni at 3.53 Å]", "Ni1": "4 B at 2.25 Å, 8 Ni (2 at 2.39, 4 at 2.53 and 2 at 2.76 Å) and 2 Dy at 2.86 Å", "Ni2": "4 B (2 at 2.08 and 2 at 2.28 Å), 4 Ni (1 at 2.39, 2 at 2.40 and 1 at 2.50 Å) and 2 Dy at 2.75 and 2.82 Å", "Ni3 and Ni4": "4 B at 2.02 to 2.11 Å, 7 Ni at 2.42 to 2.76 Å and 2 Dy at 2.79 to 3.13 Å", "Ni5": "3 B (1 at 2.05, 1 at 2.08 and 1 at 2.15 Å), 7 Ni at 2.39 to 2.83 Å and 3 Dy (1 at 2.86, 1 at 2.95 and 1 at 3.04 Å)", "Ni6": "4 B at 2.06 to 2.13 Å, 6 Ni at 2.37 to 2.53 Å and 2 Dy at 2.76 and 2.81 Å", "Ni7": "4 B at 2.11 to 2.32 Å, 7 Ni at 2.37 to 2.62 Å and 2 Dy at 2.95 and 3.10 Å", "B1": "1 B at 2.03 Å, 6 Ni (2 at 2.03, 2 at 2.06 and 2 at 2.08 Å) and 2 Dy at 2.91 Å", "B2": "8 Ni at 2.02 to 2.32 Å and 1 Dy at 2.77 Å", "B3": "1 B at 1.80 Å, 7 Ni at 2.08 to 2.24 Å and 1 Dy at 2.84 Å"}, "lowest_mixture_of_other_formulas": [{"formula": "DyNi12B6", "space_group": "Cmc2_1", "share_of_atoms": 0.693, "formation_energy_eV_per_atom": -0.403, "structure_is_from": "the Materials Project"}, {"formula": "DyNi2B2", "space_group": "C2/c", "share_of_atoms": 0.182, "formation_energy_eV_per_atom": -0.61, "structure_is_from": "the Materials Project"}, {"formula": "DyNi4B", "space_group": "P6/mmm", "share_of_atoms": 0.125, "formation_energy_eV_per_atom": -0.49, "structure_is_from": "the Materials Project"}], "energy_above_that_mixture_meV_per_atom": 7}, "notes_on_the_results": {"notes": ["The formation energy is relative to hcp Dy (taken without spin, though weak 5d moments would lower that metal by about 20 meV per atom in r²SCAN with 4f frozen), ferromagnetic fcc Ni and α-rhombohedral B.", "The relaxed crystal is itself among the listed phases, one from the Materials Project, and the Materials Project or the COD lists a sample in its space group.", "No lower state came from starting with parallel or opposed spins."]}, "run_times": {"relaxation_and_ground_state": ["The learned potential PET-OMat, first guess at the structure, which DFT may not use (32 atoms): 9 s on 4 vCPUs (AMD EPYC).", "Our DFT code, r²SCAN single point, 17 runs: from 13 s (32 atoms, 96 k-points, spin-polarised, light settings) to 53 s (64 atoms, 48 k-points, spin-polarised, light settings) on 16 vCPUs, summing to 8.2 min.", "Our DFT code, r²SCAN relaxation (32 atoms, 120 k-points, 5 steps): 46 s on 16 vCPUs (AMD EPYC).", "Our DFT code, r²SCAN single point with band energies (32 atoms, 160 k-points, bands at 206 k-points): 61 s on 16 vCPUs (AMD EPYC).", "Together these used 2.7 vCPU-hours."]}}